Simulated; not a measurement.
{"formula": "UAu2", "space_group": "P6/mmm", "property": "dilute substitutional solute", "of": {"solute": "Fe"}, "method": {"name": "r²SCAN supercell, relaxed in a fixed cell and corrected for its strain", "program": "dft", "known_error": "In pure non-magnetic metals, plain r²SCAN missed 22 measured heats of solution by 0.13 eV on average and up to 0.5, 32 changes of volume by 0.6 Å³ and up to 3.8, with transition metals' the worst, and 18 bindings with a vacancy by 0.07 eV and up to 0.2, and all three heats at saturation were 0.3 to 0.7 eV too high; no compound was checked; no magnet was checked in this functional."}, "notes": ["One atom of Fe took the place of one of U in an antiferromagnetic supercell of 48 atoms that repeats every 10.4 Å, and the atoms were relaxed in the fixed cell.", "The values leave out spin–orbit coupling.", "The remaining notes are on the crystal's structure and ground state.", "A measured crystal that otherwise matches it is reported with a distortion to a lower symmetry, which the calculated one lacks.", "A partly filled 5f shell has several states in r²SCAN, and a calculation can end in one that is up to 0.1 eV per atom above the lowest, with another gap and another ranking of the magnetic orders. In our tests, r²SCAN's volumes for metals with moments on uranium ran from 4% too small to 7% too large.", "DFT can miss strong correlation in the 5f bands of uranium, so the real states at the Fermi level may be quite different.", "r²SCAN can give a metal moments that are too large, or that the real one lacks, and can choose the wrong order."], "caution": "Some of these results are doubtful; see the notes after them.", "values": {"heat_of_solution_from_its_element_eV": null, "heat_of_solution_at_saturation_eV": null, "change_of_volume_Å3_per_solute_atom": null}, "structure": {"cell": {"a": 4.794, "c": 3.152}, "sites": [["U", "1a", 0, 0, 0], ["Au", "2d", "1/3", "2/3", 0.5]], "relaxed_in": "r²SCAN", "starting_structure": "a calculated one from the Materials Project"}, "ground_state": {"method": "r²SCAN", "program": "dft", "energy_above_hull_meV_per_atom": 0, "magnetic_order": "antiferromagnetic"}, "notes_on_the_results": {"notes": ["Those differ slightly, which adds to the error of any difference between the runs, and can by itself fail a check.", "With the Fe on Au, which might be the cheapest site, the cell gave no energy. The calculation didn't finish. With the Fe on U, a check fails. It changes the moments of atoms over 5.5 Å away by up to 4.9 μB, so the supercell has left the crystal's magnetic state. So the numbers below are only as calculated, and none counts as a value.", "Its heat of solution on U is 1.60 eV, counted from ferromagnetic bcc Fe (space group Im-3m). That is for the growth of the host that favours the solute most, with a chemical potential, counted from the element at 0 K, of −1.07 eV for U, in equilibrium with solid UAu₄ from OQMD. None of the compounds of Fe that were calculated would form first in that growth, so the heat at saturation is the same. The higher the heat at saturation, the less dissolves. r²SCAN puts the magnetic metal Fe too low in energy beside many of its compounds, so a heat that is counted from it may be some tenths of an eV too high, above all where the solute loses its moment.", "Relaxing moves the nearest atoms: 2 U by 0.14 Å inwards; 12 Au by 0.07 Å inwards. The Fe stays on the site, and as nearest neighbours has 2 U at 3.01 Å and 12 Au at 3.10 to 3.13 Å. By the cell's stress and the host's bulk modulus, each atom of Fe would shrink the crystal by 2.6 Å³, or 13% of a mean atom's volume. The solute is set against the supercell relaxed without it, which lies 0.11 eV under the undistorted crystal. The Fe has a moment of 3.28 μB. A real solute's may fluctuate or be screened, which this calculation can't show, and its size and heat depend on it. The cell has a net moment of 17.68 μB, against the solute's.", "No site between the atoms was calculated. The cell that gave an energy was relaxed again after the Fe had been pushed 0.3 Å off its place, so that no symmetry could hold it. That lowered the cell's energy by 0.19 eV for the lone Fe on U, and the results above are for that form. A lower form may still have been missed. Zero-point motion and the entropy of vibrations are left out.", "The remaining notes are on the crystal's structure and ground state.", "The ground state's moments on uranium are the spins alone, without the orbital moments that spin–orbit coupling brings. The real moments on uranium, and their order, may be quite different, and in many such metals they vanish.", "In its magnetic order, a distortion strains the crystal by up to 0.3%, which is averaged out in the structure that is given."]}, "run_times": {"this_property": ["Choice of a supercell: 2 s on 16 vCPUs (AMD EPYC).", "r²SCAN single point, 4 runs (spin-polarised): from 19 s (6 atoms, 1,512 k-points) to 16 min (48 atoms, 3×3×3 k-mesh) on 16 vCPUs, summing to 26 min.", "r²SCAN single point, 2 runs (48 atoms, 189 k-points, spin-polarised): 38 to 65 min each on 32 vCPUs.", "r²SCAN single point, 2 runs (spin-polarised): 71 s (6 atoms, 1,512 k-points) and 16 min (48 atoms, 3×3×3 k-mesh) on 16 vCPUs (Intel Xeon).", "r²SCAN single point, 4 runs (48 atoms, spin-polarised): from 46 min (189 k-points) to 73 min (3×3×3 k-mesh) on 32 vCPUs (Intel Xeon), summing to 4.1 h.", "r²SCAN relaxation in a fixed cell, with its SCF unconverged, 4 runs (48 atoms, 3×3×3 k-mesh, spin-polarised): from 15 min to 98 min (3 steps) on 16 vCPUs (Intel Xeon), summing to 2.5 h.", "r²SCAN relaxation in a fixed cell, 4 runs (48 atoms, 3×3×3 k-mesh, spin-polarised): from 94 min (5 steps) to 4.8 h (6 steps) on 32 vCPUs (Intel Xeon), summing to 12 h.", "r²SCAN single point, with its SCF unconverged, 3 runs (48 atoms, 3×3×3 k-mesh, spin-polarised): 16 to 29 min each on 16 vCPUs (Intel Xeon), summing to 72 min.", "r²SCAN single point, with its SCF unconverged, 3 runs (48 atoms, 189 k-points, spin-polarised): 53 min to 3.2 h each on 32 vCPUs (Intel Xeon), summing to 5.7 h.", "r²SCAN single point, out of memory, 2 runs (48 atoms, 189 k-points, spin-polarised): 2 to 3 s each on 32 vCPUs (Intel Xeon).", "r²SCAN relaxation in a fixed cell, 2 runs (48 atoms, 3×3×3 k-mesh, spin-polarised, 5 steps): 16 to 35 min each on 16 vCPUs.", "Together these used 821 vCPU-hours.", "Its runs, timed or not, include those on the perfect crystal, but not any shared ones behind its elements' energies and its competing phases."]}}